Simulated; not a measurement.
{"material": "amorphous SiO₂/largely crystalline HfO₂ with an oxide layer of 50% Ba and 50% Th", "family": "dipole layers between amorphous silica and largely crystalline hafnia", "design": {"dopant": "Ba", "codopant": "Th", "share": 50}, "added_cations_1e14_per_cm2": {"Ba": 3.63, "Th": 3.63}, "method": "Learned potentials made this structure. NEP89 quenched the two films, and PET-MAD relaxed them, and then, with every mass set to 25 u, melted the middle of the stack at 5000 K, held it at 3200 K for 4.5 ps, cooled it to 1400 K in 9 ps and then to 100 K, and relaxed it. r²SCAN at 500 eV (PAW, Γ point, dipole correction) then relaxed it for up to 12 steps, towards 0.12 eV/Å. Atoms tagged 0 stayed where the potentials put them, and those tagged 2 moved as one body. The undoped stacks' and crystalline oxides' values were calculated beforehand in the DFT code, with the same PAW files. A threshold shift is the vacuum step of a blank, which is the same stack with a layer of HfO₂, less this stack's.", "check_against_measurements": "This method missed its check: for six elements, differences between mean shifts were 0.32 V off, where 0.25 was allowed and predicting no change gives 0.44. That supports a large change's direction, and not its size. The other quantities are unchecked. No measured shift was compared for Ba. No measured shift was compared for Th.", "limits": "There is no silicon channel, gate metal or fixed charge, and the layer was put at the interface by hand. The potentials have no explicit long-range electrostatics. PET-MAD's energies favour large dipoles more than r²SCAN's do, so it probably exaggerates differences between layers. The slab's free faces can set its gap. The melt's height is fixed by an assumed volume for each oxide, which the added thickness mostly repeats.", "note": "This is one small glass. Its step scatters from glass to glass by 0.6 to 1.2 V, depending on the layer, so only the mean of many is a prediction. A state's shares are as the DFT code divides it among the atoms, and another division would give other shares.", "zero_of_the_shifts": "The blank only adds HfO₂ to HfO₂, which should shift nothing, yet its vacuum step lies 0.26 ± 0.05 V from that of the stack with no layer, for an unknown cause. So the zero of these shifts is unsure by about that much, and those from the blank were mostly more negative than the measured ones.", "threshold_shift_of_all_cells_V": {"mean": -1.018, "standard_error": 0.074, "cells": 128, "mean_from_the_stack_with_no_layer": -0.753}, "r2SCAN": {"vacuum_step_hafnia_less_silica_eV": -0.779, "slab_gap_eV": 3.98, "highest_filled_state_shares": {"O": 0.86, "Si": 0.0, "Hf": 0.02, "Ba": 0.0, "Th": 0.12}, "lowest_empty_state_shares": {"O": 0.4, "Si": 0.0, "Hf": 0.6, "Ba": 0.0, "Th": 0.0}, "threshold_shift_V": -0.017, "largest_force_left_eV_per_angstrom": 0.061, "dopants": {"Ba": {"effective_coordination_number": 5.05, "oxygen_bond_angstrom": 2.692, "share_of_its_oxygens_on_Si": 0.47, "share_of_its_oxygens_on_Hf": 0.35}, "Th": {"effective_coordination_number": 5.77, "oxygen_bond_angstrom": 2.352, "share_of_its_oxygens_on_Si": 0.33, "share_of_its_oxygens_on_Hf": 0.39}}, "Si_O_Si_bridges": 45, "oxygens_on_one_Si": 6, "O_O_bonds": 0}, "structure_from_the_learned_potentials": {"cell_angstrom": [10.5, 10.5, 30.0], "elements": "O Si O O Si O O O Si O O O Si Si O O Si O O Si Si Si O O O O O O O Si Si O O Si O Si Si O Si O O O O O O O Si O O Si O Si O Si O Si O O O Si O O O Si O O Si Si O O O O O O Hf O O Hf O Hf O Hf O O Hf O O O O O O Hf O O Hf Hf O O Hf O Hf O O O O O O Hf Hf Hf O Hf O Hf Hf O Hf O O O O Hf O O O Hf Hf O O Hf O O O Hf O O Hf O O O Hf O O O O Ba Th Ba Ba Th Th O O O Ba O O Th O O O O O O", "tags": "11101001111001111000000001101101110011010000100011111010011010010000101122212222121121212211212111112211211111222112112211221221122212111222122111111111111111111111", "positions_angstrom": [[9.367, 9.639, 10.615], [9.604, 9.439, 12.228], [5.964, 6.154, 9.283], [5.727, 4.44, 7.473], [5.154, 8.836, 11.427], [9.86, 3.636, 6.073], [4.069, 10.345, 7.812], [7.756, 7.696, 10.639], [1.082, 0.775, 13.766], [6.957, 3.925, 9.906], [3.979, 9.694, 12.132], [3.89, 1.062, 5.47], [5.192, 7.603, 6.258], [5.986, 1.182, 11.054], [0.921, 4.456, 9.703], [3.231, 5.78, 9.322], [1.602, 5.87, 9.366], [2.062, 2.992, 5.822], [9.553, 6.292, 6.231], [6.739, 4.906, 8.631], [4.602, 10.347, 6.267], [10.162, 10.208, 6.699], [0.714, 2.523, 8.01], [4.682, 3.587, 5.385], [3.867, 2.398, 7.728], [8.232, 8.921, 12.927], [2.167, 0.965, 12.5], [0.279, 1.008, 5.902], [8.821, 2.189, 9.048], [8.511, 8.664, 9.567], [3.622, 2.554, 6.108], [1.18, 3.981, 12.24], [6.184, 10.048, 11.071], [7.529, 7.561, 12.274], [6.201, 0.14, 6.434], [4.479, 6.776, 9.101], [1.564, 7.902, 11.743], [0.486, 1.948, 10.472], [4.22, 1.172, 8.754], [3.199, 0.862, 10.018], [7.399, 4.626, 5.497], [4.439, 8.884, 5.56], [8.222, 4.952, 7.944], [5.248, 6.187, 5.463], [5.627, 1.474, 9.468], [1.017, 6.368, 7.939], [5.783, 4.693, 5.881], [9.318, 7.638, 8.567], [2.473, 7.283, 12.89], [0.402, 3.552, 10.942], [1.785, 9.331, 10.983], [2.815, 0.015, 11.349], [10.189, 0.201, 13.069], [8.778, 4.847, 6.398], [8.061, 6.236, 12.945], [7.301, 9.563, 6.937], [8.658, 9.953, 6.158], [1.05, 2.228, 14.401], [1.2, 6.875, 10.553], [10.303, 7.266, 7.323], [7.487, 1.828, 11.309], [10.142, 0.188, 8.253], [4.367, 7.405, 7.628], [8.151, 2.915, 10.303], [7.586, 9.566, 8.54], [0.325, 8.695, 6.669], [10.347, 1.604, 9.021], [0.586, 2.57, 6.394], [9.268, 3.742, 11.161], [6.732, 8.081, 6.534], [5.889, 7.791, 12.449], [4.485, 8.007, 10.194], [8.743, 9.47, 22.6], [5.243, 6.747, 22.8], [1.744, 8.222, 24.185], [3.296, 3.708, 18.811], [3.485, 1.826, 24.609], [10.49, 0.385, 23.079], [5.236, 4.218, 22.603], [10.49, 5.634, 23.086], [6.92, 7.96, 20.805], [5.245, 8.221, 24.19], [6.591, 2.026, 17.209], [8.722, 5.292, 18.865], [6.991, 0.383, 23.086], [10.425, 6.952, 16.807], [6.989, 1.823, 24.614], [8.41, 2.38, 19.772], [10.493, 9.517, 24.552], [1.741, 6.747, 22.797], [8.462, 7.817, 18.809], [8.955, 4.157, 20.482], [1.74, 1.498, 22.793], [1.706, 5.932, 18.897], [8.737, 2.97, 24.19], [1.734, 9.489, 20.52], [5.183, 10.448, 18.885], [4.583, 4.891, 12.905], [6.915, 1.16, 18.932], [5.551, 2.358, 19.821], [1.738, 2.969, 24.186], [6.996, 9.517, 24.562], [3.574, 5.545, 20.954], [4.628, 8.61, 15.224], [3.493, 7.077, 24.609], [8.652, 10.452, 18.795], [5.299, 7.633, 18.842], [4.998, 4.154, 20.478], [10.232, 1.356, 19.236], [3.347, 7.121, 18.284], [10.49, 1.822, 24.61], [3.491, 5.634, 23.084], [8.742, 6.748, 22.798], [3.616, 1.551, 19.482], [1.947, 4.399, 20.393], [8.74, 1.5, 22.797], [10.271, 6.666, 18.691], [0.203, 8.331, 19.838], [3.495, 9.52, 24.561], [10.494, 7.075, 24.614], [0.017, 5.435, 20.952], [8.623, 9.196, 20.42], [5.248, 9.468, 22.604], [5.241, 1.496, 22.8], [7.024, 5.154, 20.931], [8.744, 8.221, 24.187], [6.99, 5.633, 23.088], [2.473, 4.852, 14.689], [3.244, 8.223, 20.183], [3.49, 0.384, 23.083], [6.981, 4.266, 24.564], [1.747, 9.468, 22.6], [3.784, 5.928, 16.791], [5.237, 2.971, 24.189], [7.002, 0.008, 20.862], [10.298, 0.088, 20.969], [5.161, 9.115, 20.42], [8.732, 4.22, 22.606], [6.995, 7.073, 24.615], [1.738, 4.218, 22.603], [6.952, 6.54, 19.324], [10.483, 4.265, 24.56], [3.486, 4.268, 24.561], [3.292, 2.891, 21.02], [5.017, 1.908, 12.084], [10.057, 9.525, 16.466], [4.207, 6.44, 14.523], [0.245, 5.905, 13.951], [6.856, 3.971, 13.207], [5.01, 3.62, 16.879], [3.673, 10.287, 16.044], [0.105, 8.168, 12.489], [3.485, 1.539, 17.462], [1.715, 0.628, 19.361], [1.46, 3.358, 16.76], [5.831, 4.922, 15.331], [10.476, 1.375, 17.34], [3.197, 3.206, 13.266], [5.738, 4.968, 18.741], [1.643, 10.192, 14.837], [3.61, 0.083, 21.001], [2.676, 8.742, 17.411], [0.343, 3.234, 19.722], [4.149, 2.294, 15.076]]}, "structure_after_r2SCAN": {"cell_angstrom": [10.5, 10.5, 30.0], "elements": "O Si O O Si O O O Si O O O Si Si O O Si O O Si Si Si O O O O O O O Si Si O O Si O Si Si O Si O O O O O O O Si O O Si O Si O Si O Si O O O Si O O O Si O O Si Si O O O O O O Hf O O Hf O Hf O Hf O O Hf O O O O O O Hf O O Hf Hf O O Hf O Hf O O O O O O Hf Hf Hf O Hf O Hf Hf O Hf O O O O Hf O O O Hf Hf O O Hf O O O Hf O O Hf O O O Hf O O O O Ba Th Ba Ba Th Th O O O Ba O O Th O O O O O O", "tags": "11101001111001111000000001101101110011010000100011111010011010010000101122212222121121212211212111112211211111222112112211221221122212111222122111111111111111111111", "positions_angstrom": [[9.321, 9.631, 10.59], [9.511, 9.425, 12.202], [5.962, 6.154, 9.275], [5.727, 4.44, 7.473], [5.116, 8.842, 11.406], [9.86, 3.636, 6.073], [4.069, 10.345, 7.812], [7.73, 7.66, 10.617], [0.97, 0.799, 13.661], [6.92, 3.896, 9.881], [3.927, 9.687, 12.099], [3.89, 1.062, 5.47], [5.192, 7.603, 6.258], [5.99, 1.17, 11.023], [0.913, 4.44, 9.651], [3.221, 5.787, 9.33], [1.59, 5.863, 9.361], [2.062, 2.992, 5.822], [9.553, 6.292, 6.231], [6.739, 4.906, 8.631], [4.602, 10.347, 6.267], [10.162, 10.208, 6.699], [0.714, 2.523, 8.01], [4.682, 3.587, 5.385], [3.867, 2.398, 7.728], [8.15, 8.892, 12.896], [2.067, 0.953, 12.398], [0.279, 1.008, 5.902], [8.818, 2.191, 9.023], [8.488, 8.642, 9.56], [3.622, 2.554, 6.108], [1.11, 4.075, 12.19], [6.159, 10.038, 11.057], [7.467, 7.529, 12.248], [6.201, 0.14, 6.434], [4.479, 6.776, 9.101], [1.472, 7.886, 11.717], [0.461, 1.976, 10.472], [4.22, 1.172, 8.754], [3.175, 0.856, 9.993], [7.399, 4.626, 5.497], [4.439, 8.884, 5.56], [8.222, 4.952, 7.944], [5.248, 6.187, 5.463], [5.639, 1.451, 9.435], [1.017, 6.368, 7.939], [5.783, 4.693, 5.881], [9.318, 7.638, 8.567], [2.357, 7.254, 12.878], [0.348, 3.588, 10.906], [1.746, 9.29, 10.928], [2.76, -0.015, 11.302], [10.076, 0.204, 12.998], [8.778, 4.847, 6.398], [7.985, 6.203, 12.93], [7.301, 9.563, 6.937], [8.658, 9.953, 6.158], [0.818, 2.27, 14.215], [1.126, 6.846, 10.54], [10.303, 7.266, 7.323], [7.492, 1.804, 11.283], [10.142, 0.188, 8.253], [4.367, 7.405, 7.628], [8.128, 2.905, 10.278], [7.586, 9.566, 8.54], [0.325, 8.695, 6.669], [10.347, 1.604, 9.021], [0.586, 2.57, 6.394], [9.223, 3.778, 11.114], [6.732, 8.081, 6.534], [5.831, 7.776, 12.413], [4.465, 8.021, 10.165], [8.056, 9.388, 22.322], [4.556, 6.665, 22.521], [1.057, 8.139, 23.907], [2.628, 3.687, 18.562], [2.798, 1.743, 24.331], [9.803, 0.303, 22.801], [4.549, 4.136, 22.324], [9.803, 5.552, 22.808], [6.263, 7.89, 20.553], [4.558, 8.138, 23.911], [5.758, 1.767, 16.931], [8.054, 5.198, 18.57], [6.304, 0.301, 22.808], [9.936, 6.764, 16.525], [6.302, 1.741, 24.336], [7.702, 2.336, 19.472], [9.806, 9.434, 24.274], [1.054, 6.664, 22.519], [7.836, 7.714, 18.586], [8.274, 4.098, 20.198], [1.053, 1.415, 22.515], [1.067, 5.866, 18.628], [8.05, 2.888, 23.912], [1.071, 9.443, 20.239], [4.466, 10.367, 18.558], [4.499, 4.91, 12.767], [6.227, 1.08, 18.686], [4.848, 2.279, 19.551], [1.05, 2.887, 23.908], [6.309, 9.434, 24.284], [2.895, 5.473, 20.697], [4.497, 8.624, 15.127], [2.806, 6.995, 24.331], [7.968, 10.39, 18.552], [4.655, 7.601, 18.622], [4.315, 4.084, 20.208], [9.521, 1.303, 18.964], [2.7, 7.126, 18.052], [9.802, 1.74, 24.332], [2.804, 5.552, 22.806], [8.055, 6.665, 22.52], [2.904, 1.516, 19.191], [1.263, 4.354, 20.119], [8.053, 1.418, 22.518], [9.62, 6.566, 18.407], [-0.381, 8.305, 19.408], [2.808, 9.437, 24.282], [9.807, 6.992, 24.335], [-0.673, 5.404, 20.657], [7.958, 9.124, 20.133], [4.561, 9.385, 22.326], [4.554, 1.414, 22.522], [6.351, 5.091, 20.664], [8.057, 8.138, 23.908], [6.303, 5.55, 22.809], [2.53, 4.61, 14.697], [2.587, 8.162, 19.954], [2.803, 0.301, 22.805], [6.294, 4.183, 24.285], [1.06, 9.386, 22.321], [3.394, 6.054, 16.587], [4.55, 2.889, 23.91], [6.288, -0.078, 20.573], [9.634, -0.006, 20.695], [4.499, 9.053, 20.157], [8.044, 4.137, 22.327], [6.308, 6.991, 24.336], [1.05, 4.136, 22.325], [6.288, 6.478, 19.063], [9.796, 4.183, 24.281], [2.799, 4.186, 24.282], [2.587, 2.822, 20.737], [5.008, 1.922, 12.014], [10.204, 9.452, 16.357], [4.09, 6.487, 14.42], [0.095, 5.88, 13.924], [6.733, 3.924, 13.231], [4.349, 3.632, 16.623], [3.658, 10.391, 15.968], [0.024, 8.161, 12.463], [2.762, 1.599, 17.169], [1.016, 0.549, 19.033], [0.771, 3.32, 16.547], [5.56, 4.874, 15.297], [9.761, 1.416, 17.083], [3.124, 3.191, 13.092], [5.087, 4.89, 18.496], [1.582, 10.254, 14.72], [2.924, 0.037, 20.709], [2.15, 8.753, 17.15], [-0.349, 3.163, 19.496], [3.96, 2.071, 14.818]]}, "run_times": ["melt and quench of 2 cells with the learned potential PET-MAD, 64 runs (164 atoms): 2,105 to 6,146 s each on 4 vCPUs (AMD EPYC, Intel Xeon).", "r²SCAN relaxation, 128 runs (164 atoms): 163 to 2,644 s each on 16 vCPUs (AMD EPYC, Intel Xeon).", "HSE06 single point, 4 runs (164 atoms): 470 to 730 s each on 16 vCPUs (AMD EPYC, Intel Xeon)."]}